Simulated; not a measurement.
{"formula": "BaPdZn6", "space_group": "P4/mmm", "property": "optical response and colour of a metal", "method": {"name": "r²SCAN", "program": "dft", "known_error": "In our tests on 21 metals, its reflectance near 633 nm missed the measured one by 4 percentage points in the median, but by 19 to 28 in copper, TiN and AuAl₂, and in an earlier test by 38 in VN."}, "notes": ["The spectrum is that of independent particles, without local fields or spin–orbit coupling. The free electrons' damping isn't calculated, but taken as 0.1 eV. The transitions between bands are smeared by 0.1 eV, and their lifetimes, which would smooth peaks and dips, are left out.", "A reflectance is a flat surface's at normal incidence, and the colour is that of its mirror reflection in daylight. They and ε are means over polarisations. The film is free-standing and has that mean ε, and the sunlight is AM1.5G. The sphere is far smaller than the wavelength, and a value for a range is a mean over photon energy.", "The lowest plasmon is taken as the first energy at which ε₁ rises through zero with an ε₂ under 2, or under 5 if that zero is sharp. The strongest peak of energy loss can lie far higher. Over 8 eV ε₁ often grazes zero, so the plasmon can be many eV wide, and another zero could have counted. Its energy hasn't been tested against measurement."], "values": {"unscreened_plasma_energy_of_free_electrons_eV": 5.2, "least_unscreened_plasma_energy_over_polarisations_eV": 4.18, "polarisation_of_plasmon_and_onset": "across c", "lowest_plasmon_eV": 10.56, "interband_onset_eV": null, "reflectance_percent": {"450 nm": 68, "550 nm": 72, "633 nm": 76, "650 nm": 76}, "permittivity_at_633_nm": {"ε1": -18, "ε2": 15}, "interband_ε2": {"0.5 eV": 93, "0.75 eV": 53, "1 eV": 39, "1.25 eV": 35, "1.5 eV": 36, "2 eV": 15, "3 eV": 6.8, "5 eV": 3.3}, "plasmonic_quality_−ε1/ε2_at_633_nm": 1.2, "colour_CIELAB": {"L*": 88, "a*": 0, "b*": 4, "C*": 4}, "sunlight_absorbed_by_an_opaque_piece_percent": 26, "daylight_through_a_10_nm_film_percent": 27, "width_of_hyperbolic_range_eV": 0.0, "absorption_of_a_small_sphere_in_water_um2_per_um3": {"400 to 700 nm": 18, "700 to 1350 nm": 3.2}, "mean_interband_ε2_from_800_to_2500_nm": 47}, "structure": {"cell": {"a": 4.437, "c": 8.083}, "sites": [["Ba", "1a", 0, 0, 0], ["Pd", "1b", 0, 0, 0.5], ["Zn", "2h", 0.5, 0.5, 0.1712], ["Zn", "4i", 0, 0.5, 0.3381]], "relaxed_in": "r²SCAN", "starting_structure": "a calculated one from the Alexandria database"}, "ground_state": {"method": "r²SCAN", "program": "dft", "energy_above_hull_meV_per_atom": 131, "magnetic_order": "none"}, "notes_on_the_results": {"notes": ["The free electrons' plasma energy is 5.20 eV (5.6 across c and 4.2 along c). The plasmon is given for light polarised across c, where the crystal conducts best. With the transitions between bands, the lowest plasmon lies at 10.56 eV, where that polarisation's ε₁ rises through zero and ε₂, with the free electrons' part, is 0.89.", "For light polarised across c, the ε₂ of the transitions between bands is already over 1 at 0.3 eV, the lowest energy that is looked at, so no onset is given. A clear window, in which it stays under 1 just above the plasmon, is looked for only where the plasmon lies under 5 eV.", "At 633 nm, depending on the polarisation, it reflects 77% across c and 73% along c, a contrast of 4 points.", "The absorption of a small sphere of it in water has no strong, clear peak between 0.5 and 5 eV, but rises to 153 μm² per μm³ by 5 eV. The sphere's plasmon needs ε₁ near −3.5 and a small ε₂.", "From 6.95 eV to 7.08 eV, ε₁ is negative for one polarisation and positive for another. But to count as hyperbolic it has to be larger in size than ε₂ in both, and no such range is 0.05 eV wide. Within that stretch it comes nearest at 7.00 eV, where ε is −0.29 + 2.4i across c and 0.02 + 2.6i along c."]}, "run_times": {"this_property": ["r²SCAN single point with independent-particle optics (8 atoms, 384 k-points, 192-point k-mesh for the optics, 111 bands, k·p interpolation between the k-points): 99 s on 4 vCPUs (Intel Xeon)."]}}